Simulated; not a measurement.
{"series": "Adatoms on Ir(111) with a quarter monolayer of C", "what_changes": "the adatom", "about": "These values are gathered from the members' own records, and the series may have further members that aren't given here. A pair of members is compared in the methods that have both. The methods disagree on it if two put it in opposite orders, each by more than any stated margin, and it's otherwise too close to tell if one is within that margin. Signs are counted likewise. A percentage is null where the mean size is within the margin. Agreement between methods doesn't show that they're right.", "quantities": [{"quantity": "barrier for hopping, in the easiest direction, in eV", "methods_and_checks": ["Plane-wave PAW in the DFT code. Sites and paths were searched on a learned potential that was corrected to each member's first method, and were converged in every semilocal one, while any hybrid's values are single points. A barrier for hopping is the highest saddle on the lowest route that was found from the adatom's lowest site to a copy of it, less that site's energy. On flat faces, mostly of metals, r²SCAN+rVV10's barriers have a median error of 26% against 87 measurements, which misses our mark of 20%. No strained, capped, alloyed or partly covered metal was among them."], "members": [{"member": "Co", "note": "Its own record lists a doubt. In r²SCAN+rVV10, PBEsol and RPBE its slab has a lower, reconstructed top layer, from which any adsorption energy counts.", "r²SCAN+rVV10": 1.379, "PBEsol": 1.821, "RPBE": 1.457}, {"member": "Cu", "note": "In r²SCAN+rVV10, PBEsol and RPBE its slab has a lower, reconstructed top layer, from which any adsorption energy counts.", "r²SCAN+rVV10": 0.82, "PBEsol": 0.842, "RPBE": 0.761}, {"member": "Mo", "note": "Its own record lists a doubt. In r²SCAN+rVV10, PBEsol and RPBE its slab has a lower, reconstructed top layer, from which any adsorption energy counts.", "r²SCAN+rVV10": 1.644, "PBEsol": 1.843, "RPBE": 1.738}, {"member": "Ru", "note": "Its own record lists a doubt. In r²SCAN+rVV10, PBEsol and RPBE its slab has a lower, reconstructed top layer, from which any adsorption energy counts.", "r²SCAN+rVV10": 1.416, "PBEsol": 1.56, "RPBE": 1.426}, {"member": "W", "note": "Its own record lists a doubt, and the adatom is only metastable on the surface. In r²SCAN+rVV10, PBEsol and RPBE its slab has a lower, reconstructed top layer, from which any adsorption energy counts.", "r²SCAN+rVV10": 1.187, "PBEsol": 1.346, "RPBE": 1.085}, {"member": "Ir", "note": "Its own record lists a doubt. In r²SCAN+rVV10, PBEsol and RPBE its slab has a lower, reconstructed top layer, from which any adsorption energy counts.", "r²SCAN+rVV10": 1.762, "PBEsol": 1.863, "RPBE": 1.584}], "agreement": {"margin": 0.02, "all methods": {"on_each_member's_sign": {"agree": 6, "disagree": 0}, "on_each_pair's_order": {"agree": 13, "disagree": 2}}, "PBEsol against r²SCAN+rVV10": {"on_each_member's_sign": {"agree": 6, "disagree": 0}, "on_each_pair's_order": {"agree": 13, "disagree": 1, "too_close_to_tell": 1}, "mean_difference": 0.178, "mean_absolute_difference_as_percent_of_the_mean_size": 13.0, "mean_absolute_difference_in_changes_between_members_as_percent_of_their_mean_size": 39.4}, "RPBE against r²SCAN+rVV10": {"on_each_member's_sign": {"agree": 6, "disagree": 0}, "on_each_pair's_order": {"agree": 13, "disagree": 2}, "mean_difference": -0.0262, "mean_absolute_difference_as_percent_of_the_mean_size": 6.3, "mean_absolute_difference_in_changes_between_members_as_percent_of_their_mean_size": 32.2}}}, {"quantity": "adsorption energy, in eV", "methods_and_checks": ["Plane-wave PAW in the DFT code. Sites and paths were searched on a learned potential that was corrected to each member's first method, and were converged in every semilocal one, while any hybrid's values are single points. An adsorption energy is from the clean slab and the free atom, and is negative where the atom binds. Against 26 measured adsorption energies of metal atoms, nearly all on metals, r²SCAN+rVV10's median error is 26% (0.53 eV; always guessing the measured median gives 15%), and it binds too strongly in 21. That misses our mark of 10%."], "members": [{"member": "Co", "note": "Its own record lists a doubt. In r²SCAN+rVV10, PBEsol and RPBE its slab has a lower, reconstructed top layer, from which any adsorption energy counts.", "r²SCAN+rVV10": -4.897, "PBEsol": -5.833, "RPBE": -4.391}, {"member": "Cu", "note": "In r²SCAN+rVV10, PBEsol and RPBE its slab has a lower, reconstructed top layer, from which any adsorption energy counts.", "r²SCAN+rVV10": -3.654, "PBEsol": -3.6, "RPBE": -2.68}, {"member": "Mo", "note": "Its own record lists a doubt. In r²SCAN+rVV10, PBEsol and RPBE its slab has a lower, reconstructed top layer, from which any adsorption energy counts.", "r²SCAN+rVV10": -5.622, "PBEsol": -6.613, "RPBE": -5.258}, {"member": "Ru", "note": "Its own record lists a doubt. In r²SCAN+rVV10, PBEsol and RPBE its slab has a lower, reconstructed top layer, from which any adsorption energy counts.", "r²SCAN+rVV10": -6.106, "PBEsol": -7.165, "RPBE": -5.587}, {"member": "W", "note": "Its own record lists a doubt, and the adatom is only metastable on the surface. In r²SCAN+rVV10, PBEsol and RPBE its slab has a lower, reconstructed top layer, from which any adsorption energy counts.", "r²SCAN+rVV10": -6.967, "PBEsol": -7.792, "RPBE": -6.348}, {"member": "Ir", "note": "Its own record lists a doubt. In r²SCAN+rVV10, PBEsol and RPBE its slab has a lower, reconstructed top layer, from which any adsorption energy counts.", "r²SCAN+rVV10": -6.564, "PBEsol": -7.374, "RPBE": -5.78}], "agreement": {"margin": 0.02, "all methods": {"on_each_member's_sign": {"agree": 6, "disagree": 0}, "on_each_pair's_order": {"agree": 15, "disagree": 0}}, "PBEsol against r²SCAN+rVV10": {"on_each_member's_sign": {"agree": 6, "disagree": 0}, "on_each_pair's_order": {"agree": 15, "disagree": 0}, "mean_difference": -0.761, "mean_absolute_difference_as_percent_of_the_mean_size": 13.8, "mean_absolute_difference_in_changes_between_members_as_percent_of_their_mean_size": 28.2}, "RPBE against r²SCAN+rVV10": {"on_each_member's_sign": {"agree": 6, "disagree": 0}, "on_each_pair's_order": {"agree": 15, "disagree": 0}, "mean_difference": 0.628, "mean_absolute_difference_as_percent_of_the_mean_size": 11.1, "mean_absolute_difference_in_changes_between_members_as_percent_of_their_mean_size": 18.1}}}]}